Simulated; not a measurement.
{"formula": "Ca2Zn7Ga", "space_group": "P-4m2", "property": "Bader charges", "method": {"name": "r²SCAN, with Bader's analysis of the density", "program": "our DFT code", "known_error": "In our tests on over 100 crystals, our DFT code's and VASP's mean charges of an element differed by 0.01 e in the median, and by about 0.3 e at most, in perchlorates, where our DFT code's match a calculation with all the electrons."}, "notes": ["Sites are numbered by element in the order of the structure's list, and are given only where an element's atoms differ by 0.05 e or more.", "A Bader charge is not an oxidation state: in a salt it's usually smaller, and in an alloy it also counts how the atoms share the space.", "Our own script averages the atoms' charges, and gives any maximum of the density on a bond between two like atoms of a non-metal or metalloid to those atoms.", "Electrons between the atoms, as in an electride, count as an atom's unless the density has a maximum there."], "structure": {"cell": {"a": 4.176, "c": 10.65}, "sites": [["Ca", "2g", 0, 0.5, 0.2497], ["Zn", "1a", 0, 0, 0], ["Zn", "1b", 0.5, 0.5, 0], ["Zn", "1c", 0.5, 0.5, 0.5], ["Zn", "2g", 0, 0.5, 0.6364], ["Zn", "2g", 0, 0.5, 0.8672], ["Ga", "1d", 0, 0, 0.5]], "relaxed_in": "r²SCAN", "starting_structure": "a calculated one from the Alexandria database"}, "values": {"mean_charges_e": {"Ca": 1.4, "Zn": -0.36, "Ga": -0.3}, "charges_of_unlike_sites_e": {"Zn1": -0.24, "Zn2": -0.23, "Zn3": -0.18, "Zn4": -0.46, "Zn5": -0.47}, "mean_basin_volumes_Å3": {"Ca": 14.5, "Zn": 19.5, "Ga": 20.5}}, "ground_state": {"method": "r²SCAN", "program": "our DFT code", "energy_above_hull_meV_per_atom": 33, "magnetic_order": "none"}, "run_times": {"this_property": ["Our DFT code, r²SCAN single point with Bader charges (10 atoms, 486 k-points): 41 s on 4 vCPUs (AMD EPYC)."]}}